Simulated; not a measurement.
{"formula": "ScGaGe", "space_group": "Cmmm", "property": "plasma frequency and Fermi velocity", "method": {"name": "r²SCAN", "program": "The DFT code and BoltzTraP2 26.3.1", "known_error": "In our tests on 28 metals, its plasma frequencies missed the measured ones by 13% in the median and were mostly too high, most of all in the magnets Fe and FeSn, at 1.7 and 2.6 times the measured."}, "notes": ["BoltzTraP2 interpolated the bands from 848 irreducible k-points. The sums over the Fermi surface are at 300 K, without spin–orbit coupling. The plasma frequency is Drude's, unscreened. All electrons are taken to have one mean free path λ, which isn't calculated. Correlations that make electrons heavier are left out."], "structure": {"cell": {"a": 3.932, "b": 13.572, "c": 4.011}, "sites": [["Sc", "4i", 0, 0.3498, 0], ["Ga", "2a", 0, 0, 0], ["Ga", "2c", 0.5, 0, 0.5], ["Ge", "4j", 0, 0.1762, 0.5]], "relaxed_in": "r²SCAN", "starting_structure": "a calculated one, made by putting other elements into a structure from the Materials Project or the Crystallography Open Database and relaxing it with the learned potential PET-OMat"}, "values": {"plasma_frequency_eV": 5.48, "rms_fermi_velocity_1e5_m_per_s": 6.96, "resistivity_times_mean_free_path_1e-16_ohm_m2": 12.1, "lowest_plasma_frequency_eV": 5.11, "highest_plasma_frequency_eV": 5.73, "resistivity_times_mean_free_path_along_best_axis_1e-16_ohm_m2": 10.5, "resistivity_times_mean_free_path_along_worst_axis_1e-16_ohm_m2": 13.6}, "ground_state": {"method": "r²SCAN", "program": "dft", "energy_above_hull_meV_per_atom": 64, "magnetic_order": "none"}, "notes_on_the_results": {"notes": ["The plasma frequency is 5.73 eV along a, 5.57 along b and 5.11 along c, with a root mean square of 5.48. On their own k-mesh, these sums have 0.42 states per eV and atom at the Fermi level.", "The resistivity times λ is 10.5 × 10⁻¹⁶ Ω m² along a, 12.5 along b and 13.6 along c, with a harmonic mean of 12.1."]}, "run_times": {"this_property": ["r²SCAN single point with band energies (6 atoms, 400 k-points, bands at 132 k-points): 13 s on 4 vCPUs (AMD EPYC).", "r²SCAN single point with band energies, 4 runs (6 atoms, 400 k-points): from 7 s (bands at 335 k-points) to 9 s (bands at 848 k-points) on 16 vCPUs (AMD EPYC), summing to 32 s.", "BoltzTraP2, band interpolation and Boltzmann transport, 3 runs (6 atoms, 4 bands): from 9 s (132 irreducible k-points) to 10 s (848 irreducible k-points) on 4 vCPUs (Intel Xeon), summing to 28 s.", "Together these used 11 vCPU-minutes."]}}